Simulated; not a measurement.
{"material": "amorphous Hf₄₈Si₃₅Al₁₇ oxide", "family": "amorphous high-κ oxides", "design": {"base": "Hf", "second": "Al", "second_percent": 17, "third": "Si", "third_percent": 35, "fourth": null, "fourth_percent": 0, "nitrogen": 0}, "nominal_atomic_percent": {"Al": 5.83, "Hf": 16.47, "O": 65.69, "Si": 12.01}, "method": "One cell of this glass, which learned potentials quenched from the melt and DFT then relaxed. One cell's values scatter about the glass's. Springs kept the hot anions from pairing. So fast a quench leaves more disorder than a real glass has, and the composition may really crystallise or unmix. VASP then calculated the cells in r²SCAN+rVV10 at one k-point, without spin. A cell counts as relaxed if no force is over 0.15 eV/Å. A learned potential proposes how the ions follow a strain or a field, and directions in which it slides are pinned. That can leave one cell's modulus a fifth too high. The moduli are Voigt's averages, an upper bound. Neighbours are counted within 1.32 times the cation's usual distance to its three nearest anions, and their means are over the cations. The mean bond length averages each kind of bond's median. The formation energy is from the elements' crystals and molecules, whose runs had their own cutoff and k-meshes, with no correction. The electrons' responses are plain r²SCAN's. The spectrum is of independent electrons on a finer mesh, with the empty bands raised by HSE06's shift. Tauc's line is fitted where α is 30,000 to 200,000 per cm, and no gap is given where it ends well below the cells' lowest transitions. The index is at 633 nm, from ε∞ in a finite field, with that spectrum's dispersion.", "check_against_measurements": {"summary": "Against measurements on dense films and bulk glasses of oxides and oxynitrides, this method's mean error, and its root-mean-square error in a change, were: density 1% low and 5% (45 cases); Young's modulus 18% low and 21% (29 cases); index 1% high and 3% (34 cases); dielectric constant κ 3% low and 37% (76 cases); Tauc gap 13% low and 23% (31 cases, and 1 with no value). Over amorphous materials of all sorts, they were 1% high and 2% for 50 bond lengths, and 1% high and 13% for 53 coordination numbers. No formation energy or thermal conductivity was compared.", "properties": {"density": {"bar": "met", "least_change_taken_as_resolved": "12%"}, "Young's modulus": {"bar": "missed, with an error in a change of 21% (23% among films), against a bar of 11% and 64% for predicting no change", "least_change_taken_as_resolved": "26%"}, "refractive index": {"bar": "missed, with an error in a change of 4.1% among films, against a bar of 3.5% and 19% for predicting no change", "least_change_taken_as_resolved": "7%"}, "dielectric constant κ": {"bar": "missed, with an error in a change of 37% (45% among films), against a bar of 15% and 90% for predicting no change", "least_change_taken_as_resolved": "57%"}, "Tauc gap": {"bar": "missed, with an error in a change of 23%, against a bar of 9% and 39% for predicting no change", "least_change_taken_as_resolved": "26%"}, "mean bond length": {"bar": "missed, with an error in a change of 2.7% among films, against a bar of 2% and 22% for predicting no change", "least_change_taken_as_resolved": "4%"}, "mean coordination number": {"bar": "missed, with an error in a change of 13% (15% among films), against a bar of 10% and 69% for predicting no change", "least_change_taken_as_resolved": "17%"}}}, "atoms_in_the_cell": {"Al": 6, "Hf": 17, "O": 67, "Si": 12}, "density_g_per_cm3": 6.178, "youngs_modulus_gpa": 108.82, "mean_coordination": 5.314, "mean_bond_length_angstrom": 1.947, "formation_energy_ev_per_atom": -3.363, "bulk_modulus_gpa": 81.114, "shear_modulus_gpa": 42.627, "failures": [], "structure_from_the_learned_potential": {"cubic_cell_side_angstrom": 10.762, "positions_angstrom": {"Al": [[1.57, 6.658, 6.0], [2.802, 7.657, 8.457], [7.698, 1.665, 7.767], [8.902, 3.378, 3.122], [10.394, 3.183, 8.806], [7.071, 6.717, 2.791]], "Hf": [[8.657, 10.557, 1.811], [10.451, 7.713, 8.091], [3.876, 9.652, 6.133], [4.391, 2.545, 0.187], [6.994, 9.722, 4.628], [4.39, 10.131, 2.857], [9.571, 7.706, 4.752], [4.584, 7.103, 4.539], [2.737, 4.626, 7.988], [0.869, 5.59, 2.825], [7.756, 8.206, 10.415], [5.6, 7.19, 7.727], [6.176, 3.939, 5.596], [3.126, 2.448, 3.492], [9.335, 5.394, 0.226], [6.377, 1.887, 2.977], [0.82, 3.783, 5.519]], "O": [[4.09, 3.794, 2.004], [7.802, 2.186, 9.411], [9.297, 1.865, 6.988], [0.129, 1.709, 9.581], [3.092, 6.09, 3.319], [9.311, 6.994, 9.688], [3.175, 8.176, 10.241], [0.21, 7.706, 3.184], [7.75, 6.698, 1.131], [7.559, 10.038, 0.249], [2.364, 0.497, 3.553], [6.612, 10.659, 2.709], [5.408, 5.747, 5.929], [1.676, 2.351, 0.914], [7.966, 4.26, 6.373], [8.075, 3.947, 0.613], [9.121, 4.455, 8.777], [0.34, 5.767, 4.863], [10.468, 0.515, 1.181], [5.179, 10.68, 4.671], [9.808, 2.92, 4.64], [0.323, 7.975, 6.153], [9.499, 8.778, 1.021], [4.284, 6.279, 0.876], [6.313, 2.08, 0.929], [4.893, 2.739, 4.402], [3.987, 3.305, 7.335], [9.224, 6.47, 6.985], [5.774, 7.654, 10.046], [3.12, 7.468, 6.013], [10.585, 0.5, 4.947], [3.918, 6.206, 8.472], [8.377, 8.942, 5.996], [6.212, 2.41, 7.104], [7.896, 0.946, 4.899], [0.084, 6.546, 1.051], [5.679, 8.394, 5.958], [2.025, 4.998, 1.278], [1.372, 8.817, 1.14], [2.013, 0.083, 10.53], [7.227, 8.373, 8.338], [1.606, 3.788, 3.576], [4.153, 0.664, 6.925], [1.459, 6.492, 7.932], [5.535, 5.746, 3.058], [5.682, 3.82, 10.159], [9.921, 4.575, 2.312], [4.285, 1.329, 2.109], [6.92, 5.772, 8.229], [2.38, 4.977, 6.019], [7.241, 3.606, 3.808], [3.581, 8.812, 4.048], [2.835, 3.734, 9.91], [0.23, 4.214, 10.297], [8.75, 9.307, 3.524], [1.274, 8.732, 9.052], [4.083, 8.762, 7.954], [6.183, 8.132, 3.493], [1.928, 2.067, 5.354], [4.633, 1.538, 9.287], [1.957, 10.154, 5.955], [0.82, 3.669, 7.586], [8.419, 1.811, 2.43], [8.301, 6.445, 3.995], [9.505, 9.459, 8.316], [7.256, 0.027, 7.456], [4.652, 8.951, 1.323]], "Si": [[4.118, 5.412, 2.216], [1.464, 0.515, 4.973], [7.06, 3.038, 10.544], [8.102, 9.461, 7.535], [8.301, 5.265, 7.594], [0.027, 8.066, 1.6], [9.346, 1.488, 5.384], [4.545, 7.746, 0.294], [4.714, 1.899, 7.707], [1.913, 9.244, 10.452], [1.641, 3.867, 0.252], [0.766, 1.122, 0.164]]}}, "structure_relaxed_by_dft": {"cubic_cell_side_angstrom": 10.737, "positions_angstrom": {"Al": [[1.55, 6.639, 5.997], [2.818, 7.669, 8.315], [7.692, 1.66, 7.78], [8.859, 3.377, 3.074], [10.4, 3.198, 8.817], [7.016, 6.679, 2.769]], "Hf": [[8.624, 10.517, 1.791], [10.435, 7.704, 8.081], [3.889, 9.674, 6.123], [4.399, 2.509, 0.224], [6.98, 9.661, 4.607], [4.387, 10.077, 2.831], [9.552, 7.657, 4.749], [4.559, 7.085, 4.532], [2.734, 4.633, 7.981], [0.87, 5.598, 2.831], [7.745, 8.182, 10.372], [5.607, 7.179, 7.701], [6.144, 3.939, 5.599], [3.102, 2.432, 3.494], [9.314, 5.38, 0.243], [6.371, 1.814, 3.069], [0.793, 3.772, 5.51]], "O": [[4.054, 3.764, 2.014], [7.796, 2.158, 9.431], [9.257, 1.846, 6.943], [0.14, 1.714, 9.57], [3.047, 6.108, 3.318], [9.305, 6.966, 9.663], [3.151, 8.116, 10.153], [0.217, 7.707, 3.171], [7.724, 6.668, 1.122], [7.528, 10.015, 0.22], [2.339, 0.473, 3.55], [6.603, 10.572, 2.672], [5.402, 5.766, 5.923], [1.682, 2.351, 0.94], [7.946, 4.246, 6.356], [8.099, 3.895, 0.684], [9.104, 4.434, 8.774], [0.308, 5.772, 4.859], [10.458, 0.488, 1.176], [5.196, 10.695, 4.623], [9.776, 2.916, 4.603], [0.324, 7.969, 6.142], [9.465, 8.741, 1.008], [4.27, 6.247, 0.857], [6.304, 2.048, 0.992], [4.863, 2.738, 4.415], [4.027, 3.357, 7.288], [9.213, 6.448, 6.965], [5.768, 7.624, 10.007], [3.097, 7.484, 6.094], [10.534, 0.487, 4.918], [3.92, 6.207, 8.43], [8.377, 8.923, 5.982], [6.223, 2.411, 7.104], [7.83, 0.951, 4.851], [0.101, 6.527, 1.042], [5.679, 8.394, 5.919], [2.062, 5.011, 1.292], [1.369, 8.794, 1.08], [2.045, 0.095, 10.498], [7.23, 8.345, 8.303], [1.602, 3.8, 3.583], [4.131, 0.729, 6.868], [1.441, 6.466, 7.932], [5.47, 5.725, 3.055], [5.698, 3.798, 10.198], [9.918, 4.571, 2.311], [4.27, 1.302, 2.127], [6.91, 5.757, 8.224], [2.359, 4.977, 6.0], [7.213, 3.588, 3.804], [3.57, 8.807, 4.084], [2.851, 3.728, 9.895], [0.253, 4.22, 10.295], [8.723, 9.262, 3.512], [1.295, 8.767, 8.951], [4.138, 8.794, 7.939], [6.116, 8.103, 3.449], [1.895, 2.059, 5.345], [4.624, 1.555, 9.261], [1.951, 10.141, 5.976], [0.824, 3.669, 7.574], [8.407, 1.774, 2.441], [8.244, 6.436, 3.98], [9.482, 9.45, 8.327], [7.233, 0.032, 7.428], [4.573, 8.914, 1.28]], "Si": [[4.041, 5.39, 2.195], [1.44, 0.499, 4.969], [7.067, 3.0, 10.587], [8.095, 9.451, 7.516], [8.287, 5.245, 7.582], [0.035, 8.053, 1.579], [9.295, 1.487, 5.34], [4.513, 7.705, 0.248], [4.715, 1.932, 7.685], [1.934, 9.227, 10.372], [1.667, 3.869, 0.269], [0.782, 1.115, 0.171]]}}, "run_times": ["melt and quench on the learned potential PET-MAD-S 1.6 (with VASP's single points, to correct its pressure), 6 runs (99 to 102 atoms): 3,233 to 9,549 s each on 4 vCPUs (AMD EPYC, Intel Xeon).", "r²SCAN+rVV10 relaxation in VASP, 6 runs (99 to 102 atoms): 239 to 411 s each on 16 vCPUs (AMD EPYC, Intel Xeon).", "r²SCAN response to a field in VASP, 4 runs (99 to 102 atoms): 701 to 1,880 s each on 16 vCPUs (AMD EPYC, Intel Xeon).", "r²SCAN+rVV10 force constants in VASP, 4 runs (99 to 102 atoms): 400 to 926 s each on 16 vCPUs (AMD EPYC).", "r²SCAN+rVV10 elastic constants in VASP, 6 runs (99 to 102 atoms): 681 to 2,425 s each on 16 vCPUs (AMD EPYC, Intel Xeon).", "HSE06 levels in VASP, 4 runs (99 to 102 atoms): 122 to 245 s each on 16 vCPUs (AMD EPYC, Intel Xeon).", "r²SCAN optical spectrum in VASP, 4 runs (99 to 102 atoms): 461 to 702 s each on 16 vCPUs (AMD EPYC, Intel Xeon)."]}